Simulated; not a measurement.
{"formula": "Ba4Ca3Mg", "space_group": "P4/mmm", "property": "electric field gradients and quadrupole couplings", "method": {"name": "r²SCAN", "program": "dft", "known_error": "In our tests on 74 crystals, 83 quadrupole couplings of various elements lay typically 10% from the measured ones, and within 25% four times in five, though small ones can be far off."}, "notes": ["The gradients are for atoms at rest. Vzz is the tensor's principal value of largest size. A coupling is the size of eQVzz/h, for the isotope's tabulated quadrupole moment Q (Stone, IAEA, INDC(NDS)-0833, 2021). A site's number counts its element's sites in the structure's order."], "structure": {"cell": {"a": 4.39, "c": 21.377}, "sites": [["Ba", "2g", 0, 0, 0.1323], ["Ba", "2g", 0, 0, 0.4012], ["Ca", "1c", 0.5, 0.5, 0], ["Ca", "2h", 0.5, 0.5, 0.2656], ["Mg", "1d", 0.5, 0.5, 0.5]], "relaxed_in": "r²SCAN", "starting_structure": "a calculated one from the Alexandria database"}, "values": {"sites": {"Ba1": {"Vzz_1e21_V_per_m2": -2.77, "asymmetry": 0.0, "isotope": "137Ba", "quadrupole_coupling_size_MHz": 15.8, "highest_NQR_line_MHz": 7.9}, "Ba2": {"Vzz_1e21_V_per_m2": -0.27, "asymmetry": 0.0, "isotope": "137Ba", "quadrupole_coupling_size_MHz": 1.54, "highest_NQR_line_MHz": 0.771}, "Ca1": {"Vzz_1e21_V_per_m2": 0.45, "asymmetry": 0.0, "isotope": "43Ca", "quadrupole_coupling_size_MHz": 0.447, "highest_NQR_line_MHz": 0.096}, "Ca2": {"Vzz_1e21_V_per_m2": 0.23, "asymmetry": 0.0, "isotope": "43Ca", "quadrupole_coupling_size_MHz": 0.225, "highest_NQR_line_MHz": 0.048}, "Mg": {"Vzz_1e21_V_per_m2": 0.0}}}, "ground_state": {"method": "r²SCAN", "program": "dft", "energy_above_hull_meV_per_atom": 40, "magnetic_order": "none"}, "notes_on_the_results": {"notes": ["At Mg, Vzz is under 0.005 in size, and is counted as zero.", "At Ba1, Ba2, Ca1 and Ca2, a coarser mesh of k-points may change the gradient by up to a quarter, or by 0.04 × 10²¹ V/m² where it is small."]}, "run_times": {"this_property": ["r²SCAN single point with electric field gradients (8 atoms, 1,014 k-points): 16 s on 16 vCPUs (AMD EPYC).", "r²SCAN single point with electric field gradients (8 atoms, 484 k-points): 31 s on 4 vCPUs (AMD EPYC).", "Together these used 6.3 vCPU-minutes."]}}